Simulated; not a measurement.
{"film": "amorphous In–Ga–Zn oxide (In:Ga:Zn = 4:2:3)", "defect": "an oxygen vacancy", "method": "Plane-wave PAW DFT in our DFT code, at the one k-point (¼, ¼, ¼) and at the film's own fixed lattice. r²SCAN found the structures, with the middle of a smooth cutoff at 330 eV in the searches and then at 540 eV. HSE06, DD-PBE0 and HISS are single points at those structures, at 510 eV. DD-PBE0 has 1/ε∞ = 0.267 of exact exchange, by the film's calculated ε∞, and HISS is a double range-separated hybrid. An even number of electrons was relaxed without spin, and then tested for a lower magnetic state in r²SCAN, but in the hybrids only at saddles with a narrow gap. \"HSE06, relaxed\" is no single point, but has each structure converged again in HSE06. At each charge DFT relaxed starting structures about the site, and for a full shell that stayed there a learned potential proposed more. The lowest form at the site was taken, which needn't be the lowest in the cell. Where hops were searched, it then settled, step by step, into any lower minimum that it reaches with its electrons kept, either over less than 0.2 eV or, if that minimum is no hop away, by a way no higher than its lowest hop. Values are for the settled form unless they say otherwise. A vacancy lies at that O site of the perfect film which is left over when all O are matched to those by the least movement, so it can move while trapped electrons stay on some of the same metals. An ionised one often settles at another site, and its main level then includes that move. Annealing, which wasn't done, would let an ionised one find lower sites and the glass close up further about it, and so raise its levels. A formation energy has the Fermi level at the conduction edge, counts O from ½O₂ and H from ½H₂ at rest, and has Kumagai and Oba's correction for a charge's images. A level (q/q′) is the Fermi level at which those charges tie. Levels are counted from the same method's conduction edge in the perfect cell, with its atoms at rest, so a negative one is in the gap and a positive one in the band. A hop moves an O or H by over 1.5 Å to another site, or changes what an H is bonded to. It keeps any trapped electrons at every minimum and saddle on its way, and in r²SCAN has a barrier back of at least 0.15 eV. Its barrier is r²SCAN's highest saddle over the start, with no zero-point energy or correction for images. Where it has several, those within 0.1 eV of that one were tested too, and some lower ones, as where its prefactor is large. Its rate adds the waiting time over any of them that lengthens the wait by a quarter or more in some method. An untested one may still be the slowest. A rate is along that one way, and counts no time in any minimum but the start. A hop's end may fall further. A single hop may be undone, so these aren't the activation energies of diffusion. Rates are from harmonic transition-state theory with quantum modes and no thermal expansion, times Skodje and Truhlar's tunnelling factor for a parabolic barrier. A prefactor is one saddle's rate divided by exp(−barrier/kT), so it includes the zero-point energy, which the barrier leaves out. Every method's rate has r²SCAN's prefactor, in which any other mode within 15 cm⁻¹ of zero counts as 15. A site that has no such form, as one that traps nothing, has no value. A hop is a site's lowest of its sort in r²SCAN, even where the defect would sooner ionise. A site has no value where none of that sort was converged, and may have none where its search suggests a lower one, so those that have one needn't be typical. Nor has it one in a method in which the hop is shallow, with a filled level at its start or a counted saddle over the conduction edge or within 0.3 eV of it. Two sites of a cell that give the same values, as where they lead to one form, count once. Each quantity is over the sites that have it in all the methods shown, and a method that lacks over a fifth of its sites isn't shown. Sites are grouped by the metals about the vacant site, the hydroxyl's O or the hydride, and for a level about the O that was taken out.", "film's_making": "The film is modelled by 6 cubic, periodic and stoichiometric cells of 168 atoms, with no surface and no hydrogen of their own. A learned potential cooled each from a melt, at 10 K/ps from 1,900 to 700 K, at no pressure. 2 more of this film's cells were dropped for beginning to crystallise. r²SCAN relaxed the cells to zero pressure, though a cube keeps a shear stress of about 1 GPa, and aged them: it put a vacancy (neutral, and +2) or a proton at each O, or a hydride beside each metal atom, relaxed, undid that and relaxed again, and kept any form that was over 0.04 eV lower with no O–O or metal–metal bond. A wider search can still find lower ones. A sputtered or ALD film isn't made so, and its structure may differ.", "known_errors": {"levels": "At 34 sites r²SCAN's search was repeated with twice the effort and another seed. Of their 60 forms, 49 kept their energy within 0.05 eV. Seven came out lower, by up to 0.4 eV (about 30% of r²SCAN's gap), and four higher, by up to 0.75. Forms in five compositions were relaxed again in cells eight times as large, in r²SCAN at the lower cutoff and with no new search. Some bare vacancies then gave their electrons to the band, and fell by 0.4 to 1.5 eV (30% of r²SCAN's gap or more), so the small cell can hold forms that a film wouldn't. They were all three neutral ones whose filled level lay within 0.3 eV of the conduction edge, three of 13 from there to 0.7, and seven of nine at +1 within 0.6, but none of 13 deeper forms. With electrons kept at the defect, 39 levels moved by 0.05 eV (root mean square; 4% of that gap), and 81 formation energies by 0.06, but 20 others, in which more than five atoms move over 0.5 Å, by 0.18 (15%). At the same structures, 16 r²SCAN levels differed in VASP by 0.04 eV, and 40 formation energies by 0.07 (root mean squares; 3 and 5% of the gap). From each method's conduction edge, 29 levels lay on average 0.57 eV higher in r²SCAN than in the RPA with G₀W₀'s edge, and 0.40 higher in HSE06 (19 and 14% of G₀W₀'s gap). DD-PBE0's and HISS's differed from the RPA's by 2 and 5% of it (root mean squares), though their gaps are 17% wider. Where the ionised vacancy barely stays at its site, how far it settles depends on the search. ", "hops": "At 34 sites r²SCAN's search was repeated with twice the effort and another seed. Of their 50 lowest barriers, 37 stayed within 0.05 eV. The rest moved by a median of 24%, and three several-fold, mostly as the defect began in another form. At the full cutoff and with opposite finite differences, 12 hops' r²SCAN prefactors moved by 0.08 of a decade (root mean square; 20%), but the harmonic approximation itself wasn't tested. Converged again in cells eight times as large, in r²SCAN at the lower cutoff, 61 barriers moved by 0.10 eV (root mean square; 12% of their mean), and most where the defect rearranges the film widely. Nine more had saddles whose filled level lay over r²SCAN's conduction edge or within 0.3 eV of it, and at least four of those ionised. Even with their electrons kept at the defect, the nine fell by 25% on average (17% in HSE06 at those structures), and two by over 75%. At the same structures, 31 r²SCAN barriers differed in VASP by 0.05 eV (root mean square; 6%). Against the RPA at the same structures, 36 barriers of defects with H were on average 12% lower in r²SCAN, and 7 to 8% in HSE06 and DD-PBE0, while HISS's scattered by 12%. For 24 of bare vacancies, the root mean square difference was 5% in HSE06 and DD-PBE0, 10% in r²SCAN and 14% in HISS. "}, "lab_check": {"levels": "We found no measured thermodynamic level or formation energy of this defect in an amorphous film, so those and their trends with composition are unchecked. In crystalline ZnO, each method makes the vacancy deep, with no stable +1 charge, as is observed. Its filled level's depth there was 32% (1.0 eV) less than its absorption peak's energy in HSE06, which misses our bar of 0.8 eV, and 9 to 11% less in DD-PBE0 and HISS. With no bar set, 53 neutral vacancies' filled levels in amorphous InGaZnO₄ were compared with the mean optical depths of states in two sorts of transistor, which were put down to vacancies only by comparison with DFT. On average HSE06's were 17 and 31% too shallow, DD-PBE0's 36 and 13% too deep, and HISS's within 15%. HSE06's gap of amorphous InGaZnO₄ is 21% under measured ones, and DD-PBE0's and HISS's are 8 to 9% over.", "hops": "We found no measured barrier or rate that is known to be this defect's, so these values are unchecked. Models of films' anneals and transistors' drift that were built on like calculations have missed their tests against measurements."}, "density_g/cm³": 6.04, "sites": "24 in 6 cells, each chosen at random, apart from its cell's others", "of_which_are_in_a_lower_form_of_their_cell,_to_which_the_defect_led,_and_needn't_be_typical": 2, "mean_gap_eV": {"r²SCAN": 1.13, "HSE06": 2.22, "DD-PBE0": 3.08, "HISS": 3.15, "HSE06, relaxed": 2.28}, "other_sites_by_their_stable_charge_at_the_conduction_edge,_before_any_hop": {"r²SCAN": {"+2": 21, "0": 2}, "HSE06": {"+2": 16, "0": 7}, "DD-PBE0": {"0": 13, "+2": 10}, "HISS": {"0": 12, "+2": 11}, "HSE06, relaxed": {"+2": 14, "0": 7}}, "sites_whose_lowest_way_out_found_in_r²SCAN_is_to_ionise,_by_charge": {"0": 22}, "the level (+2/0) from the conduction edge, in eV": {"sites": 21, "mean": {"r²SCAN": 0.4, "HSE06": 0.22, "DD-PBE0": -0.14, "HISS": -0.07, "HSE06, relaxed": 0.18}, "standard_deviation": {"r²SCAN": 0.35, "HSE06": 0.37, "DD-PBE0": 0.38, "HISS": 0.42, "HSE06, relaxed": 0.37}, "least": {"r²SCAN": -0.43, "HSE06": -0.6, "DD-PBE0": -0.97, "HISS": -0.93, "HSE06, relaxed": -0.62}, "most": {"r²SCAN": 1.02, "HSE06": 0.86, "DD-PBE0": 0.51, "HISS": 0.64, "HSE06, relaxed": 0.83}, "HSE06's_mean_by_the_metals": {"In2Zn2": "0.39 at 3 sites", "In3Zn": "0.38 at 4 sites", "InGaZn": "-0.09 at 4 sites"}, "note": "It leaves out the 1 at which r²SCAN traps nothing, and so is probably too deep for the film as a whole. At 4 of those 21 sites it rests on a form that is shallow in r²SCAN, with a filled level over the conduction edge or within 0.3 eV of it, and half or more of such forms ionised in a larger cell."}, "the level (+2/0) from the conduction edge once each charge has made the most downhill of its lowest few hops, if any, in eV": {"sites": 23, "mean": {"r²SCAN": 0.6, "HSE06": 0.42, "DD-PBE0": 0.06, "HISS": 0.14, "HSE06, relaxed": 0.38}, "standard_deviation": {"r²SCAN": 0.29, "HSE06": 0.31, "DD-PBE0": 0.32, "HISS": 0.38, "HSE06, relaxed": 0.31}, "least": {"r²SCAN": 0.04, "HSE06": -0.15, "DD-PBE0": -0.52, "HISS": -0.53, "HSE06, relaxed": -0.18}, "most": {"r²SCAN": 1.2, "HSE06": 1.05, "DD-PBE0": 0.71, "HISS": 0.9, "HSE06, relaxed": 1.01}, "HSE06's_mean_by_the_metals": {"In2Zn2": "0.59 at 3 sites", "In3Zn": "0.44 at 4 sites", "InGaZn": "0.35 at 5 sites"}, "note": "It leaves out the 1 at which r²SCAN traps nothing, and so is probably too deep for the film as a whole. At 5 of those 23 sites it rests on a form that is shallow in r²SCAN, with a filled level over the conduction edge or within 0.3 eV of it, and half or more of such forms ionised in a larger cell."}, "the level (+2/0) from the conduction edge with both charges at the chosen site, before any settling elsewhere, in eV": {"sites": 22, "mean": {"r²SCAN": 0.18, "HSE06": -0.02, "DD-PBE0": -0.38, "HISS": -0.35}, "standard_deviation": {"r²SCAN": 0.25, "HSE06": 0.26, "DD-PBE0": 0.27, "HISS": 0.31}, "least": {"r²SCAN": -0.43, "HSE06": -0.6, "DD-PBE0": -0.97, "HISS": -0.93}, "most": {"r²SCAN": 0.75, "HSE06": 0.62, "DD-PBE0": 0.28, "HISS": 0.38}, "HSE06's_mean_by_the_metals": {"In3Zn": "0.04 at 4 sites", "InGaZn": "-0.14 at 5 sites"}, "note": "It leaves out the 1 at which r²SCAN traps nothing, and so is probably too deep for the film as a whole. At 5 of those 22 sites it rests on a form that is shallow in r²SCAN, with a filled level over the conduction edge or within 0.3 eV of it, and half or more of such forms ionised in a larger cell."}, "the formation energy at charge +2, in eV": {"sites": 21, "mean": {"r²SCAN": 2.86, "HSE06": 3.03, "DD-PBE0": 3.79, "HISS": 4.07, "HSE06, relaxed": 3.09}, "standard_deviation": {"r²SCAN": 0.66, "HSE06": 0.72, "DD-PBE0": 0.73, "HISS": 0.81, "HSE06, relaxed": 0.73}, "least": {"r²SCAN": 1.82, "HSE06": 1.89, "DD-PBE0": 2.65, "HISS": 2.87, "HSE06, relaxed": 1.95}, "most": {"r²SCAN": 4.19, "HSE06": 4.41, "DD-PBE0": 5.19, "HISS": 5.69, "HSE06, relaxed": 4.47}, "HSE06's_mean_by_the_metals": {"In2GaZn": "2.73 at 4 sites", "InGaZn": "3.27 at 5 sites"}}, "the formation energy at charge 0, in eV": {"sites": 23, "mean": {"r²SCAN": 3.64, "HSE06": 3.44, "DD-PBE0": 3.5, "HISS": 3.92, "HSE06, relaxed": 3.43}, "standard_deviation": {"r²SCAN": 0.3, "HSE06": 0.33, "DD-PBE0": 0.34, "HISS": 0.38, "HSE06, relaxed": 0.33}, "least": {"r²SCAN": 3.09, "HSE06": 2.79, "DD-PBE0": 2.83, "HISS": 3.14, "HSE06, relaxed": 2.79}, "most": {"r²SCAN": 4.11, "HSE06": 3.98, "DD-PBE0": 4.05, "HISS": 4.59, "HSE06, relaxed": 3.97}, "HSE06's_mean_by_the_metals": {"In2Zn2": "3.56 at 3 sites", "In3Zn": "3.31 at 4 sites", "InGaZn": "3.47 at 5 sites"}, "note": "At 5 of those 23 sites it rests on a form that is shallow in r²SCAN, with a filled level over the conduction edge or within 0.3 eV of it, and half or more of such forms ionised in a larger cell."}, "the trapped electrons' Kohn–Sham level, where it's the highest filled one, at charge 0, from the conduction edge, in eV": {"sites": 22, "mean": {"r²SCAN": -0.52, "HSE06": -1.07, "DD-PBE0": -1.84, "HISS": -1.55, "HSE06, relaxed": -1.19}, "standard_deviation": {"r²SCAN": 0.29, "HSE06": 0.39, "DD-PBE0": 0.42, "HISS": 0.5, "HSE06, relaxed": 0.29}, "least": {"r²SCAN": -1.02, "HSE06": -1.71, "DD-PBE0": -2.51, "HISS": -2.33, "HSE06, relaxed": -1.7}, "most": {"r²SCAN": 0.07, "HSE06": -0.24, "DD-PBE0": -0.91, "HISS": -0.43, "HSE06, relaxed": -0.64}, "HSE06's_mean_by_the_metals": {"In2Zn2": "-1.03 at 3 sites", "In3Zn": "-0.76 at 4 sites", "InGaZn": "-1.28 at 4 sites"}, "note": "It leaves out any site whose level is buried in the valence band in one of these methods, and so may be too shallow. At 5 of those 22 sites it rests on a form that is shallow in r²SCAN, with a filled level over the conduction edge or within 0.3 eV of it, and half or more of such forms ionised in a larger cell."}, "the barrier of the lowest hop found at charge +2 (the vacancy moves), in eV": {"sites": 21, "mean": {"r²SCAN": 0.54, "HSE06": 0.56, "DD-PBE0": 0.56, "HISS": 0.58, "HSE06, relaxed": 0.56}, "standard_deviation": {"r²SCAN": 0.27, "HSE06": 0.26, "DD-PBE0": 0.26, "HISS": 0.27, "HSE06, relaxed": 0.26}, "least": {"r²SCAN": 0.2, "HSE06": 0.25, "DD-PBE0": 0.25, "HISS": 0.17, "HSE06, relaxed": 0.25}, "most": {"r²SCAN": 1.07, "HSE06": 1.08, "DD-PBE0": 1.09, "HISS": 1.14, "HSE06, relaxed": 1.07}, "HSE06's_mean_by_the_metals": {"In2GaZn": "0.43 at 4 sites", "InGaZn": "0.58 at 5 sites"}}, "log10 of the rate per second of the lowest hop found at charge +2 (the vacancy moves), at 100 °C": {"sites": 21, "mean": {"r²SCAN": 5.6, "HSE06": 5.4, "DD-PBE0": 5.4, "HISS": 5.1, "HSE06, relaxed": 5.4}, "standard_deviation": {"r²SCAN": 3.8, "HSE06": 3.7, "DD-PBE0": 3.7, "HISS": 3.7, "HSE06, relaxed": 3.6}}, "log10 of the rate per second of the lowest hop found at charge +2 (the vacancy moves), at 250 °C": {"sites": 21, "mean": {"r²SCAN": 7.7, "HSE06": 7.6, "DD-PBE0": 7.6, "HISS": 7.3, "HSE06, relaxed": 7.6}, "standard_deviation": {"r²SCAN": 2.8, "HSE06": 2.7, "DD-PBE0": 2.7, "HISS": 2.7, "HSE06, relaxed": 2.6}}, "log10 of the rate per second of the lowest hop found at charge +2 (the vacancy moves), at 400 °C": {"sites": 21, "mean": {"r²SCAN": 8.9, "HSE06": 8.8, "DD-PBE0": 8.8, "HISS": 8.6, "HSE06, relaxed": 8.8}, "standard_deviation": {"r²SCAN": 2.2, "HSE06": 2.1, "DD-PBE0": 2.1, "HISS": 2.1, "HSE06, relaxed": 2.1}}, "the barrier of the lowest hop found at charge 0 (the vacancy moves), in eV": {"sites": 17, "mean": {"DD-PBE0": 1.8}, "standard_deviation": {"DD-PBE0": 0.44}, "least": {"DD-PBE0": 0.92}, "most": {"DD-PBE0": 2.81}, "note": "In r²SCAN the defect would probably ionise first at 16 of them, and the hop is shallow at 17 of them, where a larger cell would probably lower its barrier."}, "log10 of the rate per second of the lowest hop found at charge 0 (the vacancy moves), at 100 °C": {"sites": 17, "mean": {"DD-PBE0": -10.3}, "standard_deviation": {"DD-PBE0": 5.8}}, "log10 of the rate per second of the lowest hop found at charge 0 (the vacancy moves), at 250 °C": {"sites": 17, "mean": {"DD-PBE0": -3.3}, "standard_deviation": {"DD-PBE0": 4.1}}, "log10 of the rate per second of the lowest hop found at charge 0 (the vacancy moves), at 400 °C": {"sites": 17, "mean": {"DD-PBE0": 0.5}, "standard_deviation": {"DD-PBE0": 3.2}}}